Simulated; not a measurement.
{"formula": "CaICl", "space_group": "C2/m", "property": "relaxed structure and formation energy", "method": {"name": "r²SCAN+rVV10", "program": "dft", "known_error": "On layered crystals in our tests, it missed measured formation enthalpies by 0.08 eV per atom and volumes by 1.9% on average. Its competing phases and elements may have used any of our builds. Put on one zero, their energies agreed within 0.13 meV per atom in nine of ten, but about one magnetic run in fifty ended in another state."}, "notes": ["The values with spin–orbit coupling rest on a further run, with no atom moved. All the others leave it out.", "The hull is built from a list of measured and predicted phases of these elements, in the same method. Most of those were relaxed by a learned potential and then loosely by DFT, which in a few left the potential's cell as it was.", "The formation energy is relative to fcc Ca, solid I₂ and Cl₂ molecules.", "The gap of a halide in r²SCAN+rVV10 is typically 25 to 35% too narrow, by our tests.", "With spin–orbit coupling a gap in r²SCAN+rVV10 is usually too narrow, so it needn't be nearer the real one than the gap without."], "structure": {"cell": {"a": 13.875, "b": 4.314, "c": 7.322, "beta": 110.64}, "sites": [["Ca", "4i", 0.2473, 0, 0.2606], ["I", "4i", 0.1083, 0, 0.8204], ["Cl", "4i", 0.3514, 0, 0.6546]], "relaxed_in": "r²SCAN+rVV10", "before_relaxation": {"source": "a calculated one from the Alexandria database", "space_group": "P-1", "cell": {"a": 4.348, "b": 7.481, "c": 7.945, "alpha": 72.9, "beta": 74.69, "gamma": 89.98}, "sites": [["Ca", "2i", 0.2492, 0.2619, 0.0031], ["I", "2i", 0.1276, 0.8392, 0.2522], ["Cl", "2i", 0.3366, 0.6429, 0.8193]]}}, "values": {"formation_energy_eV_per_atom": -2.308, "energy_above_hull_meV_per_atom": 21, "cohesive_energy_eV_per_atom": 3.97, "band_gap_eV": 4.54, "gap_is_direct": true, "least_direct_gap_eV": 4.54, "density_g_per_cm3": 3.28, "volume_Å3_per_atom": 34.18, "magnetic_order": "none", "formation_energy_with_spin_orbit_eV_per_atom": -2.298, "band_gap_with_spin_orbit_eV": 4.28, "least_direct_gap_with_spin_orbit_eV": 4.4, "dimensions_of_bonding": 2, "is_polar": false, "nearest_neighbours_Å": {"Ca–Cl": 2.73, "Ca–I": 3.12}, "neighbours": {"Ca": "3 Cl (1 at 2.73 and 2 at 2.74 Å) and 3 I (1 at 3.12 and 2 at 3.14 Å) [CaCl₃I₃ octahedron, angles 83 to 104°]", "I": "3 Ca (1 at 3.12 and 2 at 3.14 Å)", "Cl": "3 Ca (1 at 2.73 and 2 at 2.74 Å)"}, "lowest_mixture_of_other_formulas": [{"formula": "CaI2", "space_group": "P-3m1", "share_of_atoms": 0.5, "formation_energy_eV_per_atom": -1.849, "structure_is_from": "the Materials Project"}, {"formula": "CaCl2", "space_group": "Pbca", "share_of_atoms": 0.5, "formation_energy_eV_per_atom": -2.808, "structure_is_by_analogy": true}], "energy_above_that_mixture_meV_per_atom": 21}, "notes_on_the_results": {"notes": ["DFT reaches this structure both by itself and after a learned potential has taken the relaxation's first steps. No distortion of lower symmetry was looked for, except any that an order of spins or orbitals brings, so the crystal may be unstable against one.", "The crystal's relaxation began in space group P-1 with 6 atoms in the primitive cell, and ended within 0.03 Å of the higher symmetry of space group C2/m.", "Through its 3 I and 3 Cl, Ca shares edges with 6 Ca.", "The strongest bonds, judged by their lengths, form layers, and the shortest contact between those is I–Cl at 3.97 Å.", "The CaCl₂ in the mixture lies 10 meV per atom below a measured form, which is in space group Pnnm (COD 1011280).", "No other structure of this formula was found to lie lower.", "No moments survive from a start with parallel spins.", "The band gap is direct, at the zone-boundary point k = (1, 0, 0). The valence bands are as high at Γ, to within 0.01 eV. Here k is in the reciprocal axes of the conventional cell."]}, "run_times": {"relaxation_and_ground_state": ["The learned potential PET-MAD, first guess at the structure, which DFT may not use (6 atoms): 13 s on 4 vCPUs (AMD EPYC).", "r²SCAN+rVV10 single point, 3 runs (6 atoms): from 6 s (36 k-points) to 19 s (48 k-points, spin-polarised) on 4 vCPUs (Intel Xeon), summing to 36 s.", "r²SCAN+rVV10 relaxation, 3 runs (6 atoms): from 9 s (36 k-points, 6 steps) to 17 s (48 k-points, 9 steps) on 16 vCPUs (Intel Xeon), summing to 35 s.", "r²SCAN+rVV10 relaxation (6 atoms, 36 k-points, 2 steps): 15 s on 4 vCPUs (Intel Xeon).", "r²SCAN+rVV10 single point with band energies, 3 runs (6 atoms, 48 k-points): from 8 s (bands at 10 k-points) to 24 s (bands at 108 k-points) on 4 vCPUs (Intel Xeon), summing to 46 s.", "r²SCAN+rVV10+SOC single point with band energies, 2 runs (6 atoms, 36 k-points): 10 s (with a search for the band edges over many further k-points) and 22 s (bands at 11 k-points) on 16 vCPUs (Intel Xeon).", "Together these used 25 vCPU-minutes."]}}